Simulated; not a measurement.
{"formula": "Nd4Os6O19", "space_group": "I23", "property": "Bader charges", "method": {"name": "r²SCAN, with Bader's analysis of the density", "program": "our DFT code", "known_error": "In our tests on ten compounds of lanthanides with 4f in the core, our DFT code's charge on the lanthanide was 0.03 to 0.08 e higher than VASP's, and no other element's differed by more."}, "notes": ["Sites are numbered by element in the order of the structure's list, and are given only where an element's atoms differ by 0.05 e or more.", "A range is over the atoms of one site, which the magnetic order or its distortion makes unlike.", "A Bader charge is not an oxidation state: in a salt it's usually smaller, and in an alloy it also counts how the atoms share the space.", "Our own script averages the atoms' charges, and gives any maximum of the density on a bond between two like atoms of a non-metal or metalloid to those atoms.", "The values leave out spin–orbit coupling.", "The remaining notes are on the crystal's structure and ground state.", "Nd is calculated as trivalent, with its 4f electrons held in the core, so their moment and levels are left out. Its PAW file is pslibrary's, regenerated with an added f projector that was set by agreement with VASP.", "The ground state's band edges weren't searched for again with spin–orbit coupling, so its gap with that may be too wide. The ground state's two gaps alone don't show whether spin–orbit coupling has inverted the bands.", "The ground state's values with spin–orbit coupling are our DFT code's without it, plus the changes that VASP finds in r²SCAN, since our DFT code can't add it with our PAW files that hold 4f electrons in the core.", "The magnetic orders were compared without spin–orbit coupling, which is strong on Os, and can change which is lowest.", "r²SCAN can choose the wrong magnetic order, or give one to a crystal that really has none."], "caution": "The crystal's structure or ground state is in some doubt; see the notes after the results.", "values": {"mean_charges_e": {"Nd": 2.3, "Os": 2.06, "O": -1.13}, "charges_of_unlike_sites_e": {"Os": {"from": 2.02, "to": 2.09}, "O1": -1.38, "O2": -1.12, "O3": -1.12}, "mean_basin_volumes_Å3": {"Nd": 16.7, "Os": 10.6, "O": 12.1}}, "structure": {"cell": {"a": 8.961}, "sites": [["Nd", "8c", 0.1581, 0.1581, 0.1581], ["Os", "12e", 0.3644, 0.5, 0], ["O", "2a", 0, 0, 0], ["O", "12d", 0.3211, 0, 0], ["O", "24f", 0.0267, 0.3406, 0.7179]], "relaxed_in": "r²SCAN", "starting_structure": "a measured one from the Crystallography Open Database"}, "ground_state": {"method": "r²SCAN", "program": "our DFT code", "energy_above_hull_meV_per_atom": 2, "magnetic_order_without_4f_moments": "ferrimagnetic", "kind_of_order_is_decided_in_this_method": false}, "notes_on_the_results": {"notes": ["The remaining notes are on the crystal's structure and ground state.", "The magnetic order is undecided, since the lowest states are too close to rank with confidence.", "In its magnetic order, a distortion shifts atoms by up to 0.02 Å, which is averaged out in the structure that is given.", "Without a U, the gap in r²SCAN of a compound with moments on an open d shell can be several times too narrow."]}, "run_times": {"this_property": ["Our DFT code, r²SCAN single point with Bader charges (29 atoms, 256 k-points, spin-polarised): 1.9 min on 16 vCPUs (AMD EPYC)."]}}